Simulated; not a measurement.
{"formula": "Sc3Ir2Au", "space_group": "P4/mmm", "property": "Mössbauer parameters", "of": {"nucleus": "197Au"}, "method": {"name": "r²SCAN", "program": "dft", "known_error": "Those of linear gold(I) were 11 to 38% too small, and those of square-planar gold(III) up to 1.9 mm/s off, most of all where the measured one is near zero."}, "notes": ["Spin–orbit coupling is left out, which can move the gradients at and beside Ir and Au. In our tests it moved some heavy elements' by next to nothing, and Bi's in Bi₂Se₃ by over half.", "The line was fitted to shifts from −1.47 to +2.45 mm/s, so one outside that range may be further off."], "values": {"sites": {"Au": {"isomer_shift_mm_per_s": null, "quadrupole_splitting_mm_per_s": 0.35, "Vzz_1e21_V_per_m2": 3.3, "asymmetry": 0, "Vzz_axis": "along c"}}}, "structure": {"cell": {"a": 3.176, "c": 10.417}, "sites": [["Sc", "1a", 0, 0, 0], ["Sc", "2g", 0, 0, 0.3175], ["Ir", "2h", 0.5, 0.5, 0.1612], ["Au", "1d", 0.5, 0.5, 0.5]], "relaxed_in": "r²SCAN", "starting_structure": "a calculated one from the Alexandria database"}, "ground_state": {"method": "r²SCAN", "program": "dft", "energy_above_hull_meV_per_atom": 4, "magnetic_order": "none"}, "notes_on_the_results": {"notes": ["The parameters are for atoms at rest. Velocities are for the γ ray of 77.3 keV. The splitting has the sign of eQVzz, for the ground level's tabulated quadrupole moment Q of +547 mb (Stone, IAEA, INDC(NDS)-0833, 2021).", "At Au the isomer shift comes out as +5.53 mm/s.", "At Au, a coarser mesh of k-points changes the quadrupole splitting by 0.02 mm/s.", "By Löwdin's projections in the DFT code, Au's d orbitals hold 9.63 electrons, and dxy + dx²−y² − (dxz + dyz)/2 − dz² is 0.00, with z along the axis of Vzz. These counts move charge from anions to cations, so they compare only between sites with like neighbours, and to about 0.03 electron. A positive imbalance makes Vzz more positive, but uneven p orbitals, which aren't counted, often outweigh it.", "The isomer shift is against a source in Pt, from the density at the nucleus by a straight line that is fitted to the measured shifts of 12 sites. It misses those by nearly a fifth of their range, so the shift isn't given as a value."]}, "run_times": {"this_property": ["r²SCAN single point with electric field gradients (6 atoms, 3,888 k-points): 2.1 min on 4 vCPUs (Intel Xeon).", "r²SCAN single point with electric field gradients on a coarser k-mesh as a check (6 atoms, 1,734 k-points): 36 s on 4 vCPUs (Intel Xeon).", "r²SCAN single point (6 atoms, 864 k-points): 18 s on 4 vCPUs (AMD EPYC).", "Together these used 12 vCPU-minutes."]}}